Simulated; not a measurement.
{"film": "amorphous In₂O₃", "defect": "one added Cl", "series": "Added Cl atoms in amorphous In₂O₃, from site to site", "method": "Plane-wave PAW DFT in our DFT code, at the one k-point (¼, ¼, ¼) and at the film's own fixed lattice. r²SCAN found the structures, with the middle of a smooth cutoff at 330 eV in the searches and then at 540 eV. HSE06, DD-PBE0 and HISS are single points at those structures, at 510 eV. DD-PBE0 has 1/ε∞ = 0.243 of exact exchange, by the film's calculated ε∞, and HISS is a double range-separated hybrid. An even number of electrons was relaxed without spin, and then tested for a lower magnetic state in r²SCAN, but not in the hybrids. \"HSE06, relaxed\" is no single point, but has each structure converged again in HSE06. At each charge DFT relaxed starting structures about the site. Where a first round of those gave a form of the wanted sort, with an even number of electrons, a learned potential proposed more. The lowest form of that sort was taken, which needn't be the lowest in the cell. Where hops were searched, it then settled, step by step, into any lower minimum that it reaches with its charge kept, either over less than 0.2 eV or, if that minimum is no hop away, by a way no higher than its lowest hop. The film wasn't annealed about it. Only the ion Cl⁻ was searched, between the film's atoms or in the place of an O that it pushes out. The first starts lay within about 3.5 Å of the chosen O, and were followed wherever they relaxed to. A formation energy has the Fermi level at the same method's conduction edge, counts Cl from ½Cl₂ at rest, and has Kumagai and Oba's correction for a charge's images. The edges are from a 2×2×2 mesh through Γ. Electrons that spread over more than a quarter of the atoms are the band's, and give no value. Atoms' charges and spins, lengths and harmonic wavenumbers are r²SCAN's, the last with all but the defect's own atoms held. A free energy adds the ideal gases, those atoms' modes and an O₂'s spin states, less the chosen O's three modes for each O of the film that those atoms include or replace, and no other change in the film's vibrations or edges. To see whether the glass itself had relaxed, each of r²SCAN's forms was undone and relaxed, which can miss a gain. A form one hop away wasn't, and may include one. It's the end of a hop that was recorded, and others may end lower. In, Ga and Zn count as bonded to O, F or N within 2.65, 2.35 and 2.5 Å, and to Cl within 0.35 more. Two anions are bonded within 2.1 Å, or 2.3 with Cl. A metal's count of O leaves out an added O₂. Its bond to O is broken or made if it passes that length by 0.15 Å on both sides. Coordinates are in Å from the middle of the defect's anions, or from the O that has most of a lone hole, as are a form's distances to the chosen site and to other forms. The film's change leaves out any atom that is added or taken out, with its bonds.", "film's_making": "The film is modelled by 7 cubic, periodic and stoichiometric cells of 180 atoms, with no surface and no hydrogen of their own. A learned potential cooled each from a melt, at 30 K/ps from 1,900 to 700 K, at no pressure. Most compositions were cooled more slowly, but those like this one then tend to crystallise. 5 more of this film's cells were dropped for beginning to crystallise. r²SCAN relaxed the cells to zero pressure, though a cube keeps a shear stress of about 1 GPa, and aged them: it put a vacancy (neutral, and +2) or a proton at each O, or a hydride beside each metal atom, relaxed, undid that and relaxed again, and kept any form that was over 0.04 eV lower with no O–O or metal–metal bond. A wider search can still find lower ones. A sputtered or ALD film isn't made so, and its structure may differ.", "known_errors": "At 30 sites of ten such defects in three compositions, r²SCAN's search was repeated with up to twice the starts and other random shakes. Of their 55 forms, 51 kept their energy within 0.05 eV. The other four differed by 0.3 to 0.5 eV (20 to 35% of r²SCAN's mean gap), two each way, so a search can miss a lower form. In cells four times as large, relaxed again in r²SCAN at the lower cutoff and with no new search, 55 formation energies moved by 0.13 eV, and 39 levels by 0.12 (root mean squares; both about 9% of that gap). Those of charged added O, of two holes and of two trapped electrons moved by up to 0.5. At the same structures, 16 r²SCAN levels differed in VASP by 0.04 eV, and 47 formation energies by 0.08 (root mean squares; 3 and 6% of that gap).", "lab_check": "No energy or level of this defect in an amorphous film was compared with a measurement, so those and their trends with composition are unchecked. In crystals, the enthalpies of making ZnCl₂, GaCl₃ and InCl₃ from their metals' oxides and Cl₂, with O₂ given off, were compared with measured ones, at 298 K and with r²SCAN's harmonic modes. HSE06's were 0.06 eV off for each Cl (a root mean square; 25% of these small enthalpies), within our bar of 0.2 eV, r²SCAN's 28%, DD-PBE0's 24% and HISS's 9%. HSE06's changes between metals were off by 12% of the measured changes, within our bar of 50%. None has dispersion, which would lower these open crystals, so errors may cancel there. HSE06's gap of amorphous InGaZnO₄ is 21% under measured ones, and DD-PBE0's and HISS's are 8 to 9% over.", "cell": {"atoms": "In72 O108", "side_Å": 13.46, "film's_density_g/cm³": 6.77}, "site": "cell 3, site 153, an O that was chosen at random, apart from its cell's others", "cell's_gap_eV": {"r²SCAN": 0.95, "HSE06": 1.92, "DD-PBE0": 2.54, "HISS": 2.86, "HSE06, relaxed": 2.01}, "calculated_static_permittivity_in_the_correction": 15.9, "charges": [{"charge": "−1", "starting_structures": "45", "it_is": "a chloride ion", "its_anions": [{"atom": "Cl", "its_metals_(and_how_many_O_each_has)": "In at 2.58 Å (5 O), In at 2.60 Å (5 O), In at 2.96 Å (6 O)", "Bader_charge_e": -0.7}], "from_the_chosen_site_Å": 5.09, "film's_change": {"furthest_move": "O by 0.68 Å", "move_over_0.5_Å": "2 O"}, "atoms_within_3.5_Å_xyz": "Cl 0.00 0.00 0.00; In 0.59 0.75 2.40; In 0.89 1.15 -2.16; O -1.33 0.90 -2.38; O -1.34 -0.03 2.56; O -0.15 -2.30 -1.76; O 2.01 -0.82 1.93; In -1.94 -1.04 -1.97; O -2.72 -1.28 0.15; O 2.76 0.38 -1.18; O 0.49 2.91 -1.08; In 2.18 -1.67 -1.62; In -1.73 -2.01 2.00; O 2.24 1.91 1.69; In -1.62 2.79 -1.13; In 3.36 0.38 0.87", "its_own_atoms'_wavenumbers_cm⁻¹": [284, 211, 123], "formation_energy_eV": {"r²SCAN": -0.29, "HSE06": -0.07, "DD-PBE0": -0.36, "HISS": -0.61, "HSE06, relaxed": -0.11}, "of_which_the_images'_correction_in_r²SCAN_eV": 0.08, "to_add_for_a_free_energy_eV": {"against": "1 bar of Cl₂", "100 °C": 0.34}}], "note_on_the_runs": "A run of rough relaxations has up to four, with the time of all and the steps of the longest.", "run_times": ["rough r²SCAN relaxations of a search, in our DFT code, 13 runs (180 to 181 atoms): 147 to 1,300 s each on 4 vCPUs (AMD EPYC, Intel Xeon).", "relaxations with a learned potential, and not DFT (181 atoms): 8 s on one shared H100.", "r²SCAN relaxation and single point, in our DFT code (181 atoms): 313 s on 8 vCPUs (Intel Xeon).", "single points in HSE06, DD-PBE0, HISS, with the search for lower states, in our DFT code (181 atoms): 52 s on one H100.", "HSE06 relaxation and single point, in our DFT code (181 atoms): 27 s on one H100.", "r²SCAN force constants by finite differences, in our DFT code, 2 runs (180 to 181 atoms): 343 to 384 s each on 8 vCPUs (AMD EPYC, Intel Xeon).", "the molecule Cl₂ in each method, with its modes, in our DFT code (2 atoms): 307 s on 8 vCPUs (Intel Xeon).", "rough r²SCAN relaxations of a search, in our DFT code (180 atoms): 66 s on 8 vCPUs (AMD EPYC).", "r²SCAN relaxation and single point, in our DFT code (180 atoms): 14 s on one H200.", "single points in HSE06, DD-PBE0, HISS, with the search for lower states, in our DFT code (180 atoms): 48 s on one H200.", "HSE06 relaxation and single point, in our DFT code (180 atoms): 25 s on one H200.", "single points in r²SCAN, HSE06, DD-PBE0, HISS, with the search for lower states, in our DFT code (180 atoms): 130 s on one H200.", "single points in HSE06, with the search for lower states, in our DFT code (180 atoms): 45 s on one H200."]}